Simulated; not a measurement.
{"formula": "Cs2KNpO4", "space_group": "P2/m", "property": "relaxed structure and formation energy", "method": {"name": "r²SCAN", "program": "dft", "known_error": "On compounds of Pa to Cm in our tests, with or without rVV10, it missed over 50 measured formation enthalpies by 0.07 to 0.08 eV per atom and 147 volumes by 2.2% on average."}, "notes": ["A learned potential took the relaxation's first steps, and DFT finished it. No distortion of lower symmetry was looked for, except any that an order of spins or orbitals brings, so the crystal may be unstable against one.", "The values with spin–orbit coupling rest on a further run, with no atom moved and the spins started along c. All the others leave it out. With Pa to Cm we haven't tested the coupling's effect on the formation energy against measurement, and it can differ much between functionals and between programs.", "The hull is built from a list of measured and predicted phases of these elements, in the same method. Most of those were relaxed by a learned potential and then loosely by DFT, which in a few left the potential's cell as it was.", "In our tests the cohesive energies of Th to Cm missed by up to 1 eV per atom.", "A label such as Cs1 counts that element's sites, in the structure's order.", "The formation energy is relative to bcc Cs, bcc K, α-Np and O₂ molecules.", "Our list of phases has no other structure of this formula, so none was compared.", "A partly filled 5f shell has several states in r²SCAN, and a calculation can end in one that is up to 0.1 eV per atom above the lowest, with another gap and another ranking of the magnetic orders.", "The moments on neptunium are the spins alone, without the orbital moment, which opposes the spin and is usually as large or larger. The real moments on neptunium, and their order, may be quite different, or they may vanish.", "Neptunium has no stable isotope, so this crystal is radioactive.", "With spin–orbit coupling a gap in r²SCAN is usually too narrow, so it needn't be nearer the real one than the gap without.", "r²SCAN can choose the wrong magnetic order, or give one to a crystal that really has none."], "caution": "Some of these results are doubtful; see the notes after them.", "structure": {"cell": {"a": 6.675, "b": 3.648, "c": 7.215, "beta": 110.88}, "sites": [["Cs", "1a", 0, 0, 0], ["Cs", "1e", 0.5, 0.5, 0], ["K", "1f", 0, 0.5, 0.5], ["Np", "1g", 0.5, 0, 0.5], ["O", "2m", 0.3143, 0, 0.6598], ["O", "2n", 0.3102, 0.5, 0.3191]], "relaxed_in": "r²SCAN", "before_relaxation": {"source": "a calculated one from the Alexandria database", "space_group": "P2/m", "cell": {"a": 6.796, "b": 3.652, "c": 7.283, "beta": 111.45}, "sites": [["Cs", "1a", 0, 0, 0], ["Cs", "1e", 0.5, 0.5, 0], ["K", "1f", 0, 0.5, 0.5], ["Np", "1g", 0.5, 0, 0.5], ["O", "2m", 0.3155, 0, 0.659], ["O", "2n", 0.312, 0.5, 0.3206]]}}, "values": {"formation_energy_eV_per_atom": -2.393, "energy_above_hull_meV_per_atom": 46, "cohesive_energy_eV_per_atom": 4.64, "band_gap_eV": 1.16, "gap_is_direct": false, "least_direct_gap_eV": 1.31, "density_g_per_cm3": 6.13, "volume_Å3_per_atom": 20.52, "magnetic_order": "ferromagnetic", "kind_of_order_is_decided_in_this_method": false, "net_moment_μB_per_formula_unit": 2.0, "formation_energy_with_spin_orbit_eV_per_atom": -2.409, "band_gap_with_spin_orbit_eV": 0.98, "dimensions_of_bonding": 3, "is_polar": false, "nearest_neighbours_Å": {"Np–O": 1.97, "K–O": 2.71, "Cs–O": 2.95}, "neighbours": {"Cs1": "6 O (4 at 3.09 and 2 at 3.76 Å) and 2 Cs at 3.65 Å [CsO₆ octahedron, uneven bonds, angles 72 to 108°; 4 more O at 4.35 to 4.47 Å]", "Cs2": "6 O (4 at 2.95 and 2 at 3.00 Å)", "K": "6 O (4 at 2.71 and 2 at 2.81 Å)", "Np": "6 O (2 at 1.97 and 4 at 2.34 Å, the nearest two 180° apart) [NpO₆ octahedron, uneven bonds, angles 77 to 103°]", "O1": "1 Np at 1.97 Å, 2 K at 2.71 Å and 3 Cs (2 at 2.95 and 1 at 3.76 Å)", "O2": "2 Np at 2.34 Å (103° apart), 1 K at 2.81 Å and 3 Cs (1 at 3.00 and 2 at 3.09 Å)"}, "shortest_distances_of_other_pairs_Å": {"K–K": 3.65, "Np–Np": 3.65, "K–Np": 3.8, "Cs–K": 3.95, "Cs–Np": 3.95}, "lowest_mixture_of_other_formulas": [{"formula": "Cs4NpO5", "space_group": "I4/m", "share_of_atoms": 0.625, "formation_energy_eV_per_atom": -2.324, "structure_is_by_analogy": true}, {"formula": "K2NpO3", "space_group": "C2/c", "share_of_atoms": 0.375, "formation_energy_eV_per_atom": -2.633, "structure_is_by_analogy": true}], "energy_above_that_mixture_meV_per_atom": 46}, "notes_on_the_results": {"notes": ["Through its 6 O, Np shares edges with 2 Np. That count leaves out Cs and K.", "The magnetic order is undecided, since the lowest states are too close to rank with confidence.", "The band gap is indirect, from Γ to the zone-boundary point k = (0.5, 0.5, −0.5). Both edges of the gap belong to the majority spin. The least direct gap within one spin lies at the zone-boundary point k = (0.5, 0, 0). r²SCAN puts the filled 5f levels of neptunium too high and the empty ones too low, so the real gap may be much wider than r²SCAN's, as it was by 1.5 to 2 eV in our tests of three dioxides. Here k is in the reciprocal axes of the conventional cell."]}, "run_times": {"relaxation_and_ground_state": ["The learned potential PET-OMat, first guess at the structure, which DFT may not use (8 atoms): 7 s on 4 vCPUs (AMD EPYC).", "r²SCAN single point, 18 runs: from 9 s (8 atoms, 36 k-points, light settings) to 36 s (16 atoms, 18 k-points, spin-polarised, light settings) on 4 vCPUs (Intel Xeon), summing to 7.3 min.", "r²SCAN single point, 21 runs (spin-polarised): from 13 s (8 atoms, 60 k-points) to 1.9 min (32 atoms, 60 k-points) on 16 vCPUs, summing to 11 min.", "r²SCAN relaxation (8 atoms, 60 k-points, spin-polarised, 8 steps): 44 s on 16 vCPUs (Intel Xeon).", "r²SCAN single point with band energies, 2 runs (8 atoms, 240 k-points, spin-polarised): 31 s (bands at 64 k-points) and 36 s (bands at 134 k-points) on 16 vCPUs (Intel Xeon).", "r²SCAN single point with band energies (8 atoms, 36 k-points, bands at 16 k-points, spin-polarised): 28 s on 4 vCPUs (Intel Xeon).", "r²SCAN+SOC single point with band energies, 2 runs (8 atoms, 36 k-points): 60 s (bands at 16 k-points) and 67 s (with a search for the band edges over many further k-points) on 16 vCPUs.", "Together these used 4.4 vCPU-hours."]}}